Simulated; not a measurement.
{"formula": "LuPdAs", "space_group": "P-62m", "property": "orbital make-up of the electronic states", "method": {"name": "r²SCAN, with Löwdin's projections of the states", "program": "our DFT code", "known_error": "In our tests on 61 crystals, our DFT code and VASP agreed within 0.05 eV on a centre and 1 point on a share nine times in ten, but another choice of orbitals often changes a share by 10 to 60% of itself, and typically moves a centre by 0.1 eV, or by 0.3 for an early metal's d and 0.7 for a metal's p."}, "notes": ["Our DFT code projects the states on free atoms' orbitals, made orthogonal by Löwdin's method, and our own script averages over energy, so counts and shares are approximate.", "A shell's centre is the mean energy of the middle 80% of its filled states, over all its element's atoms, and its marks are the means around their 10% and 90% points. Its count includes its share of the bonds, so a formally empty shell has one too.", "Energies are from the Fermi level, and states are counted down to −12 eV, or −17 for Lu 5d, As 4s and As 4p. A shell may have gaps between its marks, so its centre is a mean and needn't be a level. Weight in a distant band can pull a mark far out, and the centre too.", "Densities of states are of both spins, and are converged to about 5%, except beside narrow peaks and in dips. Those at the Fermi level are averaged over about 0.1 eV, so beside a steep edge they take in its tail.", "The rest of the states lies in shells that aren't named, such as most elements' outer s, or in no orbital, as between the atoms. Most metals' empty p shells aren't projected on, so their neighbours' counts and shares take in part of that weight.", "The d shell of Lu is wide enough to take in part of the neighbours' states, so its weight in the filled states and at the Fermi level can be too high.", "r²SCAN puts Lu's filled 4f levels too high, so their centre is too shallow.", "These states are calculated without spin–orbit coupling, which would split Lu 4f."], "caution": "The crystal's structure or ground state is in some doubt; see the notes after the results.", "values": {"filled_shells": {"Lu 5d": {"electrons_per_atom": 2.2, "centre_eV": null, "lower_mark_eV": null, "upper_mark_eV": -0.9}, "Lu 4f": {"electrons_per_atom": 14.0, "centre_eV": -5.46, "lower_mark_eV": -5.6, "upper_mark_eV": -5.4}, "Pd 4d": {"electrons_per_atom": 9.3, "centre_eV": -3.5, "lower_mark_eV": -5.2, "upper_mark_eV": -1.7}, "As 4s": {"electrons_per_atom": 1.5, "centre_eV": -12.14, "lower_mark_eV": -12.7, "upper_mark_eV": -7.8}, "As 4p": {"electrons_per_atom": 3.8, "centre_eV": -4.15, "lower_mark_eV": -6.2, "upper_mark_eV": -1.3}}, "states_at_the_fermi_level_per_eV_per_atom": 0.11, "mean_states_per_eV_per_atom_in_ranges_from_the_fermi_level": {"−1.5 to 0 eV": 0.38, "−0.3 to 0 eV": 0.11, "0 to 0.3 eV": 0.12, "0 to 1.5 eV": 0.38}, "shares_at_the_fermi_level_percent": {"Lu 5d": 60, "As 4p": 16, "Pd 4d": 13, "As 4s": 2, "the rest": 8}, "states_at_the_fermi_level_per_eV_per_atom_of_its_element": {"Lu 5d": 0.19, "Lu 4f": 0.001, "Pd 4d": 0.043, "As 4s": 0.006, "As 4p": 0.051}}, "structure": {"cell": {"a": 6.979, "c": 3.921}, "sites": [["Lu", "3f", 0.4028, 0, 0], ["Pd", "3g", 0.7333, 0, 0.5], ["As", "1a", 0, 0, 0], ["As", "2d", "1/3", "2/3", 0.5]], "relaxed_in": "r²SCAN", "starting_structure": "a calculated one from the Open Quantum Materials Database"}, "ground_state": {"method": "r²SCAN", "program": "our DFT code", "energy_above_hull_meV_per_atom": 27, "magnetic_order": "none"}, "notes_on_the_results": {"notes": ["Part of Lu 5d lies far down, among the s bands, which pull its lower mark down to −9.8 eV, and can pull its centre too, which comes out at −3.65 eV, so neither is given as a value.", "Within 1.5 eV of the Fermi level the density of states, per eV and atom and averaged over about 0.1 eV, is highest (0.85) at the upper end of that range. Within 1.5 eV of the Fermi level it is lowest (0.094) at +0.05 eV.", "The remaining notes are on the crystal's structure and ground state.", "Another structure of this formula, one built by analogy with a form of TmPdAs, in space group Pnma, lies 12 meV per atom below the crystal."]}, "run_times": {"this_property": ["Our DFT code, r²SCAN single point with density of states (9 atoms, 324 k-points, 2,057-point k-mesh for the density of states): 29 s on 16 vCPUs (AMD EPYC)."]}}